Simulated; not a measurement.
{"formula": "Ca2Ag3Sn", "space_group": "Fmmm", "property": "Mössbauer parameters", "of": {"nucleus": "119Sn"}, "method": {"name": "r²SCAN", "program": "dft", "known_error": "In our tests its isomer shifts missed 27 measured ones by 0.12 mm/s on average, and its splittings were typically a quarter off, and too large for tin(II)."}, "notes": ["The parameters are for atoms at rest. Velocities are for the γ ray of 23.87 keV. The splitting has the sign of eQVzz, for the excited level's tabulated quadrupole moment Q of −132 mb (Stone, IAEA, INDC(NDS)-0833, 2021).", "The isomer shift is against CaSnO₃ or SnO₂, from the density at the nucleus by a straight line that is fitted to the measured shifts of 27 sites. How well it ranks similar crystals hasn't been tested.", "Spin–orbit coupling is left out, which can move the gradients at and beside Sn. In our tests it moved some heavy elements' by next to nothing, and Bi's in Bi₂Se₃ by over half."], "values": {"sites": {"Sn": {"isomer_shift_mm_per_s": 1.99, "quadrupole_splitting_mm_per_s": -1.15, "Vzz_1e21_V_per_m2": 13.8, "asymmetry": 0.05, "Vzz_axis": "along a"}}}, "structure": {"cell": {"a": 7.316, "b": 9.516, "c": 16.675}, "sites": [["Ca", "8f", 0.25, 0.25, 0.25], ["Ca", "8g", 0.2424, 0, 0], ["Ag", "8i", 0, 0, 0.1669], ["Ag", "16m", 0, 0.2488, 0.0822], ["Sn", "8i", 0, 0, 0.335]], "relaxed_in": "r²SCAN", "starting_structure": "a calculated one from the Alexandria database"}, "ground_state": {"method": "r²SCAN", "program": "dft", "energy_above_hull_meV_per_atom": 67, "magnetic_order": "none"}, "notes_on_the_results": {"notes": ["By Löwdin's projections, Sn's valence shell holds 1.54 s and 3.50 p electrons, of which the p orbital along the axis of Vzz holds 1.09 electrons, and the two across it 1.20 each on average. These counts move charge from anions to cations, so they compare only between sites with like neighbours, and to about 0.03 electron. In our tests an imbalance of under 0.2 electron followed the gradient poorly. In a few test crystals an s electron was worth about +3.6 mm/s of shift, and a p electron −0.4."]}, "run_times": {"this_property": ["r²SCAN single point with electric field gradients, 2 runs (12 atoms): 13 s (320 k-points) and 20 s (720 k-points) on 16 vCPUs (AMD EPYC).", "r²SCAN single point (12 atoms, 320 k-points): 19 s on 16 vCPUs (AMD EPYC).", "Together these used 14 vCPU-minutes."]}}